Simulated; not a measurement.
{"property": "hyperfine couplings of a paramagnetic defect, as ESR and ENDOR would see them", "host": "monoclinic HfO₂", "formula": "HfO2", "defect": "Y on a site of Hf next to an interstitial Li", "symbol": "Y_Hf–Li_i", "charge": -1, "spin_S": "1/2", "method": "Every coupling is calculated by DFT, and not measured, in the plane-wave PAW program VASP 6.6.1 (a patched build), with the tensors as in Szász, Hornos, Marsman and Gali (Phys. Rev. B 88, 075202). Each is under its method's name: the screened hybrid HSE06; DD-PBE0, an unscreened hybrid with a share of 1/ε∞ = 0.22 of exact exchange (with ε∞ from r²SCAN in our DFT code); the meta-GGA r²SCAN; or the GGA PBEsol. With less exact exchange a trapped carrier tends to spread further. The cell has 144 sites, on r²SCAN's lattice from our DFT code, with the Γ point alone, a cutoff of 435 eV and the PAW files Hf_sv, Li_sv_GW, O and Y_sv. The starting structure and the spin came from an earlier search over sites, shapes and spins, in r²SCAN and HSE06 in our DFT code. HSE06 relaxed it at that spin, aiming at forces under 0.05 eV/Å. Each method was then made self-consistent at that one structure and spin, from HSE06's orbitals. The contact term includes VASP's perturbative term for the core's polarisation at O, which VASP finds with a GGA's potential in every method. It leaves out the frozen core's polarisation at Hf and Y. No quadrupole coupling is given for Hf, as the field gradient there depends too much on the PAW file or on spin–orbit coupling. The calculation is scalar-relativistic, with no spin–orbit coupling, and so has no g shift and no orbital term. It has no vibrations either. Nuclear spins, moments and abundances are from EasySpin's table, after Stone (IAEA INDC(NDS)-0658 and 0650).", "lab_check": "Couplings of a host's own d metal, or of a guest like it, with spin in its d shell are hardly checked, and may be as poor as those of other transition metals. For transition-metal guests' own nuclei, the method missed its check against 28 measured couplings: HSE06's median error in a coupling's size was 39%, with 8 within 30%. DD-PBE0's was 39%, r²SCAN's 51% and PBEsol's 48%. Even the 16 d³ and d⁵ ions of V to Fe, which have little orbital moment, were all too small in size in HSE06, by 30 to 57%. The 5 d⁷ and d⁸ ions of Co, Ni and Cu, whose orbital term is left out, were all too large, by 15 to 216%. For nuclei other than transition-metal guests' own, the method passed its check against 73 measured couplings of 45 centres: HSE06's median error in a coupling's size was 7%, with 65 within 30%. DD-PBE0's was 7%, r²SCAN's 10% and PBEsol's 19%. HSE06's median error in 16 measured quadrupole couplings' sizes was 8%, and 58 of 71 centres had the point group of their source's model. Signs weren't checked, and many of the measured values were read from abstracts or from others' tables. Another 8 measured centres have no finished calculation.", "known_error": "In tests in HSE06 on a few centres, the largest coupling of the atom with the most spin changed by up to 7% in a cell twice as large (5 centres, in SiC, AlN, Si₃N₄ and HfO₂), by up to 3% with a higher cutoff and finer grids (9 centres), and by under 1% when relaxed further (10). In the first two of those tests, weaker couplings changed by up to 11% and 6%. All of those were at the Γ point. For five more centres in smaller cells of InGaZnO₄, In₂O₃ and ZnO, three of them at a mean-value point, the higher cutoff and finer grids changed none by over 4%. In narrower gaps the spin reaches further, and the errors are larger: for Se⁺ in Si, in PBEsol, 512 sites on a mesh changed the nearest Si's coupling by about 20%, and a weaker one by over a factor of two. Each PAW file was tested on a few small radicals or free ions, against all-electron X2C in PySCF in the same functional, with the coupling's operator by our own code. Each isotope below has VASP's error in a for the worst test with s-like spin, and for the worst with pure p or d spin, whose a comes from polarisation alone, where there was such a test. Those errors are percentages of the all-electron HSE06 value, and a positive one lies on the side away from zero. With p or d spin, much of r²SCAN's and PBEsol's difference from HSE06 in a is this error in the core's treatment, so b and the atoms' spins compare the functionals more fairly. The field gradients weren't tested in that way. Quadrupole couplings of B, Zn, Ga, Ge and In may be somewhat off. Searching 61 defects again, with three times the random moves, found a lower state at 7 of their 183 stable charges (4%).", "definitions": "Couplings are for H = S·A·I, with the state's whole spin S, and include the sign of the isotope's magnetic moment. The isotropic part a is the contact term. The axial part b is half of the dipolar principal value of largest size, so an axial tensor has a + 2b along its axis and a − b across it. At g = 2, 28.0 MHz splits a line by 1 mT. Vzz is the electric field gradient's principal value of largest size, and η is |Vxx − Vyy|/|Vzz|. In the methods other than HSE06, b and Vzz are from the principal values whose axes lie nearest to HSE06's. An atom's spin is the net spin, in electrons, of all the space that is nearer to it than to any other atom, so a vacancy's is shared among its neighbours. The parts by angular momentum are those within its PAW sphere, which misses much of a diffuse orbital and can take in some of a neighbour's. Places are in Å from the defect's middle. They and the axes are in the Cartesian frame of the primitive cell below. A small v is a vacancy.", "notes": ["In the search this charge was never the lowest, at any Fermi level in the gap, so it would be seen only out of equilibrium, as after light or irradiation.", "Spin lies in the d shell of Hf. Except in high-spin d⁵ and octahedral d³, the missing orbital term can change its couplings by up to a factor of three, or even their sign.", "The quadrupole coupling of Li may be somewhat too large. "], "structure_in_HSE06": {"in_words": "One Li lies between the sites, with 5 O at 1.84 to 2.12 Å and 2 Hf at 2.44 to 2.59 Å. One Y lies on a 7-fold site of Hf, with 7 O at 2.16 to 2.33 Å. Those two atoms are 2.95 Å apart.", "atoms_as_element_x_y_z_spin": ["Li 0.44 -1.33 0.46 0.01", "Y -0.44 1.33 -0.46 0.00", "O 1.32 -2.81 -0.18 0.00", "O 0.78 -0.40 -1.15 0.00", "O 0.44 0.46 1.42 0.06", "O 0.84 -1.94 2.41 0.01", "O -1.43 -2.30 0.74 0.01", "O 1.42 2.39 -0.15 0.00", "O -1.15 2.84 -1.95 0.00", "O -1.56 2.92 0.77 0.01", "O -2.12 0.13 0.61 0.04", "O -1.58 0.19 -2.14 0.00", "Hf -1.02 -0.72 2.33 0.28", "Hf 2.60 -1.32 -0.98 0.00", "Hf -0.43 -3.94 -0.46 0.00", "Hf 2.03 -3.46 1.73 0.00"]}, "spin_on_all_atoms_by_element": {"HSE06": {"Hf": 0.63, "Li": 0.01, "O": 0.37, "Y": 0.0}, "DD-PBE0": {"Hf": 0.62, "Li": 0.01, "O": 0.37, "Y": 0.0}, "r²SCAN": {"Hf": 0.63, "Li": 0.01, "O": 0.37, "Y": 0.0}, "PBEsol": {"Hf": 0.62, "Li": 0.01, "O": 0.37, "Y": 0.0}}, "isotopes": {"⁷Li": {"I": "3/2", "γ/2π_MHz/T": 16.548, "Q_barn": -0.04, "natural_abundance_percent": 92.41, "tests_on_radicals": {"with s-like spin": {"all_electron_a_in_HSE06_MHz": 385, "VASP's_error_percent": {"HSE06": -5, "r²SCAN": -7, "PBEsol": -4}}}}, "⁸⁹Y": {"I": "1/2", "γ/2π_MHz/T": -2.095, "natural_abundance_percent": 100.0, "tests_on_radicals": {"with pure d spin": "none", "with s-like spin": {"all_electron_a_in_HSE06_MHz": -782, "VASP's_error_percent": {"HSE06": 3, "r²SCAN": 4, "PBEsol": 3}}, "VASP's_error_in_b_in_HSE06_percent": 8}}, "¹⁷⁷Hf": {"I": "7/2", "γ/2π_MHz/T": 1.728, "Q_barn": 3.37, "natural_abundance_percent": 18.6, "tests_on_radicals": {"with pure d spin": "none", "with s-like spin": {"all_electron_a_in_HSE06_MHz": 511, "VASP's_error_percent": {"HSE06": 10, "r²SCAN": 10, "PBEsol": 12}}, "VASP's_error_in_b_in_HSE06_percent": -7}}, "¹⁷O": {"I": "5/2", "γ/2π_MHz/T": -5.774, "Q_barn": -0.0256, "natural_abundance_percent": 0.038, "tests_on_radicals": {"with s-like spin": {"all_electron_a_in_HSE06_MHz": -275, "VASP's_error_percent": {"HSE06": 3, "r²SCAN": 15, "PBEsol": 6}}, "with pure p spin": {"all_electron_a_in_HSE06_MHz": -58.8, "VASP's_error_percent": {"HSE06": 5, "r²SCAN": 69, "PBEsol": 19}}, "VASP's_error_in_b_in_HSE06_percent": 2}}}, "about_the_shells": "No symmetry was imposed on the runs. The approximate point group has those of the crystal's operations that keep the nearby atoms within 0.07 Å (0.2 Å in a flexible network, if its bonds match), and the main spins and their couplings within 15%, in HSE06 or on a mesh if one was run. Spins and tensors are averaged over it, since the supercell and its k-point often have less symmetry than the defect. Where they split like nuclei by more than that, the group found is too low. A shell is the nuclei of one element that lie about as far from the defect's middle and whose principal values match within about 5% of the largest, by symmetry or by chance. Its values are their mean, and its place, neighbours and axis are those of one of them. Only the defect's own atoms, those with the most spin and the most strongly coupled are given, and none that lies nearly as close to the defect's image in the next cell. The values are for one frozen structure, whose spin can be gathered on fewer atoms than ESR finds. A real centre that hops or tunnels between like distortions shows their average, and one on another of the host's sites may differ.", "approximate_point_group": "C1", "shells": [{"nucleus": "⁷Li", "count": 1, "role": "the defect's own", "place_Å": "0.44 -1.33 0.46", "from_the_nearest_atom_with_the_most_spin_Å": 2.44, "neighbours": "5 O at 1.84 to 2.12 Å and 2 Hf at 2.44 to 2.59 Å", "spin_on_each_atom": {"HSE06": 0.008, "DD-PBE0": 0.008, "r²SCAN": 0.007, "PBEsol": 0.009}, "spin_in_its_sphere_in_HSE06": {"p": 0.001}, "isotropic_a_MHz": {"HSE06": -0.23, "DD-PBE0": -0.23, "PBEsol": -0.19}, "axial_b_MHz": {"HSE06": 0.71, "DD-PBE0": 0.69, "r²SCAN": 0.64, "PBEsol": 0.58}, "principal_values_in_HSE06_MHz": [1.18, -1.11, -0.76], "axis_of_b_in_HSE06": "-0.65 0.37 0.66", "quadrupole_coupling_eQVzz/h_MHz": {"HSE06": -0.31, "DD-PBE0": -0.31, "r²SCAN": -0.31, "PBEsol": -0.28}, "η_in_HSE06": 0.52}, {"nucleus": "⁸⁹Y", "count": 1, "role": "the defect's own", "place_Å": "-0.44 1.33 -0.46", "from_the_nearest_atom_with_the_most_spin_Å": 3.51, "neighbours": "7 O at 2.16 to 2.33 Å", "spin_on_each_atom": {"HSE06": 0.0, "DD-PBE0": 0.0, "r²SCAN": 0.0, "PBEsol": 0.002}, "isotropic_a_MHz": {"HSE06": 0.12, "DD-PBE0": 0.11, "r²SCAN": 0.25, "PBEsol": -0.16}, "axial_b_MHz": {"HSE06": -0.08, "DD-PBE0": -0.08, "r²SCAN": -0.06, "PBEsol": -0.09}, "principal_values_in_HSE06_MHz": [0.22, 0.18, -0.05], "axis_of_b_in_HSE06": "-0.56 -0.22 0.80"}, {"nucleus": "¹⁷⁷Hf", "count": 1, "place_Å": "-3.03 1.71 1.75", "from_the_nearest_atom_with_the_most_spin_Å": 3.21, "neighbours": "7 O at 2.08 to 2.26 Å", "spin_on_each_atom": {"HSE06": 0.155, "DD-PBE0": 0.154, "r²SCAN": 0.148, "PBEsol": 0.137}, "spin_in_its_sphere_in_HSE06": {"s": 0.001, "p": 0.003, "d": 0.125}, "isotropic_a_MHz": {"HSE06": -15.8, "DD-PBE0": -14.9, "r²SCAN": -21.6}, "axial_b_MHz": {"HSE06": 5.67, "DD-PBE0": 5.77, "r²SCAN": 4.94, "PBEsol": 5.39}, "principal_values_in_HSE06_MHz": [-22.8, -20.1, -4.46], "axis_of_b_in_HSE06": "0.98 -0.18 0.05"}, {"nucleus": "¹⁷⁷Hf", "count": 1, "place_Å": "-3.52 3.88 4.34", "from_the_nearest_atom_with_the_most_spin_Å": 5.62, "neighbours": "7 O at 2.05 to 2.26 Å", "spin_on_each_atom": {"HSE06": 0.01, "DD-PBE0": 0.011, "r²SCAN": 0.013, "PBEsol": 0.015}, "spin_in_its_sphere_in_HSE06": {"s": 0.001, "d": 0.01}, "isotropic_a_MHz": {"HSE06": 17.6, "DD-PBE0": 18.0, "r²SCAN": 15.8, "PBEsol": 17.5}, "axial_b_MHz": {"HSE06": -0.44, "DD-PBE0": -0.45, "r²SCAN": -0.44, "PBEsol": -0.55}, "principal_values_in_HSE06_MHz": [18.3, 17.8, 16.7], "axis_of_b_in_HSE06": "0.49 0.01 0.87"}, {"nucleus": "¹⁷⁷Hf", "count": 1, "place_Å": "-3.53 -1.31 4.39", "from_the_nearest_atom_with_the_most_spin_Å": 3.31, "neighbours": "7 O at 2.05 to 2.23 Å", "spin_on_each_atom": {"HSE06": 0.03, "DD-PBE0": 0.03, "r²SCAN": 0.033, "PBEsol": 0.037}, "spin_in_its_sphere_in_HSE06": {"s": 0.001, "d": 0.029}, "isotropic_a_MHz": {"HSE06": 16.7, "DD-PBE0": 16.9, "r²SCAN": 13.2, "PBEsol": 17.0}, "axial_b_MHz": {"HSE06": -0.85, "DD-PBE0": -0.88, "r²SCAN": -0.84, "PBEsol": -1.08}, "principal_values_in_HSE06_MHz": [17.9, 17.2, 15.0], "axis_of_b_in_HSE06": "-0.27 0.51 0.82"}, {"nucleus": "¹⁷O", "count": 1, "place_Å": "-2.64 0.26 3.30", "from_the_nearest_atom_with_the_most_spin_Å": 2.14, "neighbours": "4 Hf at 2.11 to 2.25 Å", "spin_on_each_atom": {"HSE06": 0.088, "DD-PBE0": 0.088, "r²SCAN": 0.085, "PBEsol": 0.078}, "spin_in_its_sphere_in_HSE06": {"p": 0.02}, "isotropic_a_MHz": {"HSE06": -3.69, "DD-PBE0": -3.61, "r²SCAN": -9.31, "PBEsol": -0.89}, "core's_part_of_a_in_HSE06_MHz": 3.94, "axial_b_MHz": {"HSE06": -6.99, "DD-PBE0": -6.98, "r²SCAN": -6.91, "PBEsol": -6.04}, "principal_values_in_HSE06_MHz": [-17.7, 4.13, 2.48], "axis_of_b_in_HSE06": "0.65 0.66 -0.37", "quadrupole_coupling_eQVzz/h_MHz": {"HSE06": -0.67, "DD-PBE0": -0.67, "r²SCAN": -0.67, "PBEsol": -0.6}, "η_in_HSE06": 0.47}, {"nucleus": "¹⁷⁷Hf", "count": 1, "role": "the one with the most spin in HSE06", "place_Å": "-1.02 -0.72 2.33", "neighbours": "7 O at 2.06 to 2.27 Å and 1 Li at 2.44 Å", "spin_on_each_atom": {"HSE06": 0.283, "DD-PBE0": 0.278, "r²SCAN": 0.265, "PBEsol": 0.229}, "spin_in_its_sphere_in_HSE06": {"s": 0.002, "p": 0.004, "d": 0.24}, "isotropic_a_MHz": {"HSE06": -2.95, "DD-PBE0": -1.01, "r²SCAN": -4.67}, "axial_b_MHz": {"HSE06": 7.83, "DD-PBE0": 7.96, "r²SCAN": 6.17, "PBEsol": 7.09}, "principal_values_in_HSE06_MHz": [-14.8, 12.7, -6.8], "axis_of_b_in_HSE06": "-0.02 1.00 0.09"}, {"nucleus": "¹⁷⁷Hf", "count": 1, "place_Å": "-2.63 -1.29 -0.88", "from_the_nearest_atom_with_the_most_spin_Å": 3.64, "neighbours": "7 O at 2.04 to 2.26 Å", "spin_on_each_atom": {"HSE06": 0.007, "DD-PBE0": 0.008, "r²SCAN": 0.009, "PBEsol": 0.011}, "spin_in_its_sphere_in_HSE06": {"d": 0.007}, "isotropic_a_MHz": {"HSE06": 12.7, "DD-PBE0": 12.8, "r²SCAN": 11.1, "PBEsol": 11.3}, "axial_b_MHz": {"HSE06": -0.38, "DD-PBE0": -0.39, "r²SCAN": -0.38, "PBEsol": -0.41}, "principal_values_in_HSE06_MHz": [13.5, 12.8, 12.0]}], "agreement_between_methods": {"about": "Each is against HSE06. The overlap is 1 − Σ|s − s′|/Σ(|s| + |s′|) over all atoms, and is 1 where their spins are the same. The counts and the mean are over the shells above that have a principal value of 5 MHz or more in HSE06, and the mean is of the changes' sizes, in the principal value whose axis lies nearest to that of HSE06's largest. DD-PBE0 has nearly HSE06's share of exact exchange in this host, so their agreement is little test.", "DD-PBE0": {"overlap_of_the_atoms'_spins": 0.99, "shells_with_the_same_sign_of_a": "6 of 6", "same_strongest_shell": true, "mean_change_in_the_largest_principal_value_percent": 3}, "r²SCAN": {"overlap_of_the_atoms'_spins": 0.96, "shells_with_the_same_sign_of_a": "6 of 6", "same_strongest_shell": true, "mean_change_in_the_largest_principal_value_percent": 16}, "PBEsol": {"overlap_of_the_atoms'_spins": 0.9, "shells_with_the_same_sign_of_a": "5 of 6", "same_strongest_shell": false, "mean_change_in_the_largest_principal_value_percent": 29}}, "host_crystal": {"space_group": "P2_1/c", "primitive_cell_Å": ["5.1136 0.0000 -0.0068", "0.0000 5.1816 0.0000", "-0.8647 0.0000 5.2237"], "supercell_matrix": [[-1, 2, -1], [1, 2, 1], [2, -1, -1]], "nearest_image_Å": 12.4}, "run_times": ["a rough start in PBEsol or PBEsol+U, an HSE06 relaxation, and the couplings in HSE06 and then in the three other methods, in VASP (145 atoms): 8,218 s on 16 vCPUs (AMD EPYC)."]}